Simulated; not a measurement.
{"series": "Wet etching by water, with 3 further water molecules: Si(OH)₃ bound to a glass's dopant through O", "what_changes": "the group that leaves", "about": "These values are gathered from the members' own records, and the series may have further members that aren't given here. A pair of members is compared in the methods that have both. The methods disagree on it if two put it in opposite orders, each by more than any stated margin, and it's otherwise too close to tell if one is within that margin. Signs are counted likewise. A percentage is null where the mean size is within the margin. Agreement between methods doesn't show that they're right.", "quantities": [{"quantity": "the free-energy barrier at 25 °C, in kJ/mol, as the largest rise from the separate reactants, their complex or an intermediate", "methods_and_checks": ["Each cluster is a free molecule, whose name gives the bond that breaks after a dash, or as atoms 1 and 2 of its SMILES, and one step's rate isn't a film's etch rate. The functionals' values are def2-TZVPD single points by PySCF 2.15.1, in SMD water unless another continuum is named, on B3LYP-D4's structures, which a learned potential proposed, and with B3LYP-D4's vibrations. Any CCSD(T) is Psi4 1.11's DLPNO, with MP2's correction to the basis limit and ωB97M-V's solvation. The separate reactants are the cluster alone, and the etchant with its waters, each at 1 mol/L but for water, which is pure. Every method's barrier is along the path whose top is the lowest found by ωB97M-V, though it may start from a minimum beside that path, and every method's highest free energy is on that same path, which needn't be the lowest by the other methods. These calculations missed their check against measurements. ωB97M-V's barriers are 13 kJ/mol (17%) off on average for molecules in water, and order 49 of 53 clearly different pairs rightly, but its differences are about as far off as the measured ones are large. Against films' etch rates it's 27 kJ/mol (30%) off for Si, Ge and their compounds, and 44 (54%) too low for metals' oxides. It orders only 24 of 35 clear pairs of films rightly, and wrongly makes nitride faster than silica in dilute HF, and Ge slower than Si in H₂O₂."], "members": [{"member": "Si(OH)₃–OSi(OH)₃", "note": "Associative.", "ωB97M-V": 82.0, "PBE0-D3(BJ)": 79.7, "r²SCAN-D4": 75.2, "LC-ωPBE-D3(BJ)": 78.9, "CCSD(T)": 92.7, "ωB97M-V in C-PCM": 86.3}, {"member": "Si(OH)₃–OB(OH)₂", "note": "Associative.", "ωB97M-V": 77.9, "PBE0-D3(BJ)": 72.1, "r²SCAN-D4": 64.6, "LC-ωPBE-D3(BJ)": 76.9, "ωB97M-V in C-PCM": 84.3}, {"member": "Si(OH)₃–OB(OH)₃⁻", "note": "Associative.", "ωB97M-V": 105.7, "PBE0-D3(BJ)": 102.2, "r²SCAN-D4": 91.9, "LC-ωPBE-D3(BJ)": 101.4, "ωB97M-V in C-PCM": 118.1}, {"member": "Si(OH)₃–OPO(OH)₂", "note": "Associative.", "ωB97M-V": 46.7, "PBE0-D3(BJ)": 49.6, "r²SCAN-D4": 43.8, "LC-ωPBE-D3(BJ)": 44.4, "CCSD(T)": 48.7, "ωB97M-V in C-PCM": 50.6}, {"member": "Si(OH)₃–OAs(OH)₂", "note": "Associative.", "ωB97M-V": 80.5, "PBE0-D3(BJ)": 72.8, "r²SCAN-D4": 68.2, "LC-ωPBE-D3(BJ)": 75.7, "ωB97M-V in C-PCM": 85.9}, {"member": "Si(OH)₃–OGe(OH)₃", "note": "Associative.", "ωB97M-V": 79.6, "PBE0-D3(BJ)": 75.1, "r²SCAN-D4": 65.8, "LC-ωPBE-D3(BJ)": 76.7, "ωB97M-V in C-PCM": 85.9}], "agreement": {"margin": 4.0, "all methods": {"on_each_member's_sign": {"agree": 6, "disagree": 0}, "on_each_pair's_order": {"agree": 9, "disagree": 0, "too_close_to_tell": 6}}, "PBE0-D3(BJ) against ωB97M-V": {"on_each_member's_sign": {"agree": 6, "disagree": 0}, "on_each_pair's_order": {"agree": 10, "disagree": 0, "too_close_to_tell": 5}, "mean_difference": -3.48, "mean_absolute_difference_as_percent_of_the_mean_size": 5.7, "mean_absolute_difference_in_changes_between_members_as_percent_of_their_mean_size": 20.9}, "r²SCAN-D4 against ωB97M-V": {"on_each_member's_sign": {"agree": 6, "disagree": 0}, "on_each_pair's_order": {"agree": 10, "disagree": 0, "too_close_to_tell": 5}, "mean_difference": -10.5, "mean_absolute_difference_as_percent_of_the_mean_size": 13.3, "mean_absolute_difference_in_changes_between_members_as_percent_of_their_mean_size": 24.8}, "LC-ωPBE-D3(BJ) against ωB97M-V": {"on_each_member's_sign": {"agree": 6, "disagree": 0}, "on_each_pair's_order": {"agree": 9, "disagree": 0, "too_close_to_tell": 6}, "mean_difference": -3.07, "mean_absolute_difference_as_percent_of_the_mean_size": 3.9, "mean_absolute_difference_in_changes_between_members_as_percent_of_their_mean_size": 8.2}, "ωB97M-V in C-PCM against ωB97M-V": {"on_each_member's_sign": {"agree": 6, "disagree": 0}, "on_each_pair's_order": {"agree": 9, "disagree": 0, "too_close_to_tell": 6}, "mean_difference": 6.45, "mean_absolute_difference_as_percent_of_the_mean_size": 8.2, "mean_absolute_difference_in_changes_between_members_as_percent_of_their_mean_size": 16.1}, "CCSD(T) against ωB97M-V": {"on_each_member's_sign": {"agree": 2, "disagree": 0}, "on_each_pair's_order": {"agree": 1, "disagree": 0}, "mean_difference": 6.35, "mean_absolute_difference_as_percent_of_the_mean_size": 9.9, "mean_absolute_difference_in_changes_between_members_as_percent_of_their_mean_size": 24.6}}}, {"quantity": "the path's highest free energy above the separate reactants at 25 °C, in kJ/mol", "methods_and_checks": ["Each cluster is a free molecule, whose name gives the bond that breaks after a dash, or as atoms 1 and 2 of its SMILES, and one step's rate isn't a film's etch rate. The functionals' values are def2-TZVPD single points by PySCF 2.15.1, in SMD water unless another continuum is named, on B3LYP-D4's structures, which a learned potential proposed, and with B3LYP-D4's vibrations. Any CCSD(T) is Psi4 1.11's DLPNO, with MP2's correction to the basis limit and ωB97M-V's solvation. The separate reactants are the cluster alone, and the etchant with its waters, each at 1 mol/L but for water, which is pure. Every method's barrier is along the path whose top is the lowest found by ωB97M-V, though it may start from a minimum beside that path, and every method's highest free energy is on that same path, which needn't be the lowest by the other methods. These calculations missed their check against measurements. ωB97M-V's barriers are 13 kJ/mol (17%) off on average for molecules in water, and order 49 of 53 clearly different pairs rightly, but its differences are about as far off as the measured ones are large. Against films' etch rates it's 27 kJ/mol (30%) off for Si, Ge and their compounds, and 44 (54%) too low for metals' oxides. It orders only 24 of 35 clear pairs of films rightly, and wrongly makes nitride faster than silica in dilute HF, and Ge slower than Si in H₂O₂."], "members": [{"member": "Si(OH)₃–OSi(OH)₃", "ωB97M-V": 82.0, "PBE0-D3(BJ)": 72.5, "r²SCAN-D4": 66.1, "LC-ωPBE-D3(BJ)": 78.9, "CCSD(T)": 92.7, "ωB97M-V in C-PCM": 84.5}, {"member": "Si(OH)₃–OB(OH)₂", "ωB97M-V": 77.9, "PBE0-D3(BJ)": 72.1, "r²SCAN-D4": 64.6, "LC-ωPBE-D3(BJ)": 76.9, "ωB97M-V in C-PCM": 84.3}, {"member": "Si(OH)₃–OB(OH)₃⁻", "ωB97M-V": 102.7, "PBE0-D3(BJ)": 94.4, "r²SCAN-D4": 80.4, "LC-ωPBE-D3(BJ)": 99.5, "ωB97M-V in C-PCM": 107.7}, {"member": "Si(OH)₃–OPO(OH)₂", "ωB97M-V": 28.2, "PBE0-D3(BJ)": 22.1, "r²SCAN-D4": 15.5, "LC-ωPBE-D3(BJ)": 25.3, "CCSD(T)": 34.4, "ωB97M-V in C-PCM": 34.1}, {"member": "Si(OH)₃–OAs(OH)₂", "ωB97M-V": 80.5, "PBE0-D3(BJ)": 72.8, "r²SCAN-D4": 67.4, "LC-ωPBE-D3(BJ)": 75.7, "ωB97M-V in C-PCM": 85.9}, {"member": "Si(OH)₃–OGe(OH)₃", "ωB97M-V": 79.6, "PBE0-D3(BJ)": 71.3, "r²SCAN-D4": 60.7, "LC-ωPBE-D3(BJ)": 76.7, "ωB97M-V in C-PCM": 85.9}], "agreement": {"margin": 4.0, "all methods": {"on_each_member's_sign": {"agree": 6, "disagree": 0}, "on_each_pair's_order": {"agree": 9, "disagree": 0, "too_close_to_tell": 6}}, "PBE0-D3(BJ) against ωB97M-V": {"on_each_member's_sign": {"agree": 6, "disagree": 0}, "on_each_pair's_order": {"agree": 9, "disagree": 0, "too_close_to_tell": 6}, "mean_difference": -7.62, "mean_absolute_difference_as_percent_of_the_mean_size": 10.1, "mean_absolute_difference_in_changes_between_members_as_percent_of_their_mean_size": 6.7}, "r²SCAN-D4 against ωB97M-V": {"on_each_member's_sign": {"agree": 6, "disagree": 0}, "on_each_pair's_order": {"agree": 9, "disagree": 0, "too_close_to_tell": 6}, "mean_difference": -16.0, "mean_absolute_difference_as_percent_of_the_mean_size": 21.3, "mean_absolute_difference_in_changes_between_members_as_percent_of_their_mean_size": 17.6}, "LC-ωPBE-D3(BJ) against ωB97M-V": {"on_each_member's_sign": {"agree": 6, "disagree": 0}, "on_each_pair's_order": {"agree": 9, "disagree": 0, "too_close_to_tell": 6}, "mean_difference": -2.98, "mean_absolute_difference_as_percent_of_the_mean_size": 4.0, "mean_absolute_difference_in_changes_between_members_as_percent_of_their_mean_size": 5.2}, "ωB97M-V in C-PCM against ωB97M-V": {"on_each_member's_sign": {"agree": 6, "disagree": 0}, "on_each_pair's_order": {"agree": 9, "disagree": 0, "too_close_to_tell": 6}, "mean_difference": 5.25, "mean_absolute_difference_as_percent_of_the_mean_size": 7.0, "mean_absolute_difference_in_changes_between_members_as_percent_of_their_mean_size": 6.2}, "CCSD(T) against ωB97M-V": {"on_each_member's_sign": {"agree": 2, "disagree": 0}, "on_each_pair's_order": {"agree": 1, "disagree": 0}, "mean_difference": 8.45, "mean_absolute_difference_as_percent_of_the_mean_size": 15.3, "mean_absolute_difference_in_changes_between_members_as_percent_of_their_mean_size": 8.4}}}, {"quantity": "the free energy of the whole reaction with the neutral reagent, between separate molecules with no explicit water at 25 °C, in kJ/mol", "methods_and_checks": ["Each cluster is a free molecule, whose name gives the bond that breaks after a dash, or as atoms 1 and 2 of its SMILES, and one step's rate isn't a film's etch rate. The functionals' values are def2-TZVPD single points by PySCF 2.15.1, in SMD water unless another continuum is named, on B3LYP-D4's structures, which a learned potential proposed, and with B3LYP-D4's vibrations. Any CCSD(T) is Psi4 1.11's DLPNO, with MP2's correction to the basis limit and ωB97M-V's solvation. The separate reactants are the cluster alone, and the etchant with its waters, each at 1 mol/L but for water, which is pure.", "Against eight measured equilibria, ωB97M-V's net reactions are 28 kJ/mol (109%) too favourable for the four in which HF replaces a borate's OH, and 6 (47%) off on average for the rest."], "members": [{"member": "Si(OH)₃–OSi(OH)₃", "ωB97M-V": 0.0, "PBE0-D3(BJ)": 0.2, "r²SCAN-D4": -0.7, "LC-ωPBE-D3(BJ)": 1.8, "CCSD(T)": 1.7, "ωB97M-V in C-PCM": 1.0}, {"member": "Si(OH)₃–OB(OH)₂", "ωB97M-V": -10.5, "PBE0-D3(BJ)": -11.5, "r²SCAN-D4": -11.2, "LC-ωPBE-D3(BJ)": -10.7, "CCSD(T)": -9.6, "ωB97M-V in C-PCM": -9.5}, {"member": "Si(OH)₃–OB(OH)₃⁻", "ωB97M-V": 11.2, "PBE0-D3(BJ)": 10.7, "r²SCAN-D4": 12.0, "LC-ωPBE-D3(BJ)": 10.7, "CCSD(T)": 11.0, "ωB97M-V in C-PCM": 19.7}, {"member": "Si(OH)₃–OPO(OH)₂", "ωB97M-V": -7.4, "PBE0-D3(BJ)": -7.0, "r²SCAN-D4": -8.4, "LC-ωPBE-D3(BJ)": -5.6, "CCSD(T)": -5.8, "ωB97M-V in C-PCM": -5.6}, {"member": "Si(OH)₃–OAs(OH)₂", "ωB97M-V": -7.1, "PBE0-D3(BJ)": -7.9, "r²SCAN-D4": -9.6, "LC-ωPBE-D3(BJ)": -6.8, "CCSD(T)": -7.4, "ωB97M-V in C-PCM": -6.6}, {"member": "Si(OH)₃–OGe(OH)₃", "ωB97M-V": -4.6, "PBE0-D3(BJ)": -4.3, "r²SCAN-D4": -5.4, "LC-ωPBE-D3(BJ)": -3.3, "CCSD(T)": -4.2, "ωB97M-V in C-PCM": 0.0}, {"member": "Si(OH)₃–OSO₂OH", "ωB97M-V": -14.4, "PBE0-D3(BJ)": -14.3, "r²SCAN-D4": -15.1, "LC-ωPBE-D3(BJ)": -12.9, "CCSD(T)": -13.0, "ωB97M-V in C-PCM": -14.3}], "agreement": {"margin": 4.0, "all methods": {"on_each_member's_sign": {"agree": 5, "disagree": 0, "too_close_to_tell": 2}, "on_each_pair's_order": {"agree": 14, "disagree": 0, "too_close_to_tell": 7}}, "PBE0-D3(BJ) against ωB97M-V": {"on_each_member's_sign": {"agree": 6, "disagree": 0, "too_close_to_tell": 1}, "on_each_pair's_order": {"agree": 15, "disagree": 0, "too_close_to_tell": 6}, "mean_difference": -0.186, "mean_absolute_difference_as_percent_of_the_mean_size": 6.0, "mean_absolute_difference_in_changes_between_members_as_percent_of_their_mean_size": 7.1}, "r²SCAN-D4 against ωB97M-V": {"on_each_member's_sign": {"agree": 6, "disagree": 0, "too_close_to_tell": 1}, "on_each_pair's_order": {"agree": 15, "disagree": 0, "too_close_to_tell": 6}, "mean_difference": -0.8, "mean_absolute_difference_as_percent_of_the_mean_size": 13.0, "mean_absolute_difference_in_changes_between_members_as_percent_of_their_mean_size": 10.5}, "LC-ωPBE-D3(BJ) against ωB97M-V": {"on_each_member's_sign": {"agree": 5, "disagree": 0, "too_close_to_tell": 2}, "on_each_pair's_order": {"agree": 15, "disagree": 0, "too_close_to_tell": 6}, "mean_difference": 0.857, "mean_absolute_difference_as_percent_of_the_mean_size": 13.4, "mean_absolute_difference_in_changes_between_members_as_percent_of_their_mean_size": 12.0}, "CCSD(T) against ωB97M-V": {"on_each_member's_sign": {"agree": 6, "disagree": 0, "too_close_to_tell": 1}, "on_each_pair's_order": {"agree": 15, "disagree": 0, "too_close_to_tell": 6}, "mean_difference": 0.786, "mean_absolute_difference_as_percent_of_the_mean_size": 11.8, "mean_absolute_difference_in_changes_between_members_as_percent_of_their_mean_size": 10.5}, "ωB97M-V in C-PCM against ωB97M-V": {"on_each_member's_sign": {"agree": 5, "disagree": 0, "too_close_to_tell": 2}, "on_each_pair's_order": {"agree": 14, "disagree": 0, "too_close_to_tell": 7}, "mean_difference": 2.5, "mean_absolute_difference_as_percent_of_the_mean_size": 31.7, "mean_absolute_difference_in_changes_between_members_as_percent_of_their_mean_size": 34.0}}}]}